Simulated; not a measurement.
{"formula": "Sr2SnMoO6", "space_group": "P2_1/c", "property": "core-level shift in X-ray photoemission", "of": {"line": "Mo 3d", "reference": "molybdenum, in space group 229"}, "method": {"name": "r²SCAN without spin–orbit coupling, with a core electron taken out of one atom in a supercell of 80 atoms, and the valence electrons relaxed (ΔSCF). Our own script subtracts the reference crystal's result", "program": "VASP 6.6.1", "known_error": "Our only tests on magnets were ten lines of Fe, Co, Ni, NiO, Co₃Sn₂S₂, CuBi₂O₄ and VN (to which r²SCAN gives moments), of which divalent Cu's lay 1.5 eV below the measured one, and the others from 0.7 below to 0.4 above, while in ionic oxides without moments most lines were about 1 eV too high."}, "notes": ["Counted from the valence band's top, as the known error's measurements of such crystals are too, a shift tells as much of that top as of the atom's charge. Counted from the Fermi level, as most spectra are, the line would lie higher by up to that top's real distance from the conduction band. The top is r²SCAN's, whose error differs between kinds of state, so a small shift between two crystals with unlike tops may be the functional's.", "A positive shift is a higher binding energy than the reference's. The initial-state part is from the level's depth in the ground state, and the screening part is positive where the hole is screened less well than in the reference. Satellites, vibrations and surfaces are left out.", "The level's depth is from the crystal's own cell, and the screening part from two runs of the supercell with the same settings, with the hole and without. There the hole's atom is a species of its own, and the others may have softer PAW files.", "The reference was calculated at its measured structure.", "The remaining notes are on the crystal's structure and ground state.", "r²SCAN can choose the wrong magnetic order, or give one to a crystal that really has none."], "caution": "Some of these results are doubtful; see the notes after them.", "structure": {"cell": {"a": 5.68, "b": 5.662, "c": 9.911, "beta": 124.86}, "sites": [["Sr", "4e", 0.2544, 0.0223, 0.7501], ["Sn", "2a", 0, 0, 0], ["Mo", "2d", 0.5, 0, 0.5], ["O", "4e", 0.1793, 0.0136, 0.2466], ["O", "4e", 0.2651, 0.7207, 0.037], ["O", "4e", 0.3166, 0.2264, 0.0352]], "relaxed_in": "r²SCAN", "starting_structure": "a calculated one from the Alexandria database"}, "values": {"binding_energy_from_the_valence_band_top_eV": 228.85, "binding_energy_shift_eV": 0.95, "initial_state_part_eV": 1.33, "screening_part_eV": -0.38, "counted_from": "the valence band's top", "reference_counted_from": "the Fermi level"}, "ground_state": {"method": "r²SCAN", "program": "our DFT code", "energy_above_hull_meV_per_atom": 83, "magnetic_order": "ferromagnetic", "kind_of_order_is_decided_in_this_method": false}, "notes_on_the_results": {"notes": ["The spins were started in the crystal's ferromagnetic order. The reference, molybdenum, is calculated with no moments allowed, so any shift includes what the moments themselves do. The calculated moment on Mo, if it is real, would split the line into a multiplet. That is left out, since the level is averaged over both spins, so a spectrum's tallest peak may lie elsewhere. The hole changes its atom's valence moment from 1.1 to 1.7 μB. A real line then has satellites, and this is the energy of its best screened part.", "The permittivity couldn't be calculated, so the supercell is left charged, with no correction for that. The energies may be too low by 0.1 to 0.3 eV.", "The remaining notes are on the crystal's structure and ground state.", "The magnetic order is undecided, since the lowest states are too close to rank with confidence.", "The gap depends on the order: in r²SCAN and on the same k-points, another state, with opposed spins and no net moment, has a gap of 0.39 eV.", "Without a U, the gap in r²SCAN of a compound with moments on an open d shell can be several times too narrow."]}, "run_times": {"this_property": ["VASP, r²SCAN ground state with its core levels, 2 runs: 26 s (1 atom, 24×24×24 k-mesh) and 30 min (20 atoms, 360 k-points, spin-polarised) on 16 vCPUs (AMD EPYC).", "VASP, r²SCAN ΔSCF core-level binding energy from a ground state and a core-hole run, 2 runs: 4.3 min (27 atoms, 4×4×4 k-mesh) and 2.4 h (80 atoms, 2×2×2 k-mesh, spin-polarised) on 16 vCPUs (AMD EPYC).", "Together these used 48 vCPU-hours.", "Its runs, timed or not, include those on its reference."]}}